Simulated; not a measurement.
{"formula": "NiC2N4H2", "space_group": "Pnnm", "property": "relaxed structure and formation energy", "method": {"name": "r²SCAN", "program": "dft", "known_error": "On compounds other than oxides and halides in our tests, it missed measured formation enthalpies by 0.06 eV per atom and volumes by 1.6% on average. Its competing phases and elements may have used any of our builds. Put on one zero, their energies agreed within 0.13 meV per atom in nine of ten, but about one magnetic run in fifty ended in another state."}, "notes": ["The hull is built from a list of measured and predicted phases of these elements, in the same method. Most of those were relaxed by a learned potential and then loosely by DFT, which in a few left the potential's cell as it was.", "In our tests the cohesive energies of 22 transition metals missed by 0.4 eV per atom on average, and a compound carries its elements' errors in proportion.", "The formation energy leaves out zero-point energy, which matters with so much hydrogen, and in our tests those of compounds rich in N–H bonds lay 0.06 to 0.19 eV per atom below their measured enthalpies.", "An organic compound can lie far above the hull and still keep, since its bonds change only over high barriers.", "A label such as N1 counts that element's sites, in the structure's order.", "Our list of phases has no other structure of this formula, so none was compared.", "r²SCAN can choose the wrong magnetic order, or give one to a crystal that really has none."], "caution": "Some of these results are doubtful; see the notes after them.", "values": {"formation_energy_eV_per_atom": 0.033, "energy_above_hull_meV_per_atom": 148, "cohesive_energy_eV_per_atom": 4.82, "band_gap_eV": 2.13, "gap_is_direct": false, "least_direct_gap_eV": 2.76, "density_g_per_cm3": 2.58, "volume_Å3_per_atom": 10.07, "magnetic_order": "ferromagnetic", "kind_of_order_is_decided_in_this_method": true, "net_moment_μB_per_formula_unit": 2.0, "dimensions_of_bonding": 3, "is_polar": false, "nearest_neighbours_Å": {"N–H": 1.02, "C–N": 1.17, "Ni–N": 2.01}, "neighbours": {"Ni": "6 N (2 at 2.01 and 4 at 2.16 Å) [NiN₆ octahedron, angles 83 to 97°]", "C": "2 N at 1.17 and 1.30 Å (176° apart)", "N1": "1 C at 1.17 Å and 1 Ni at 2.01 Å (C–N–Ni 166°)", "N2": "1 H at 1.02 Å, 1 C at 1.30 Å and 2 Ni at 2.16 Å", "H": "1 N at 1.02 Å, facing 1 N at 2.58 Å (N–H···N 169°)"}, "shortest_distances_of_other_pairs_Å": {"Ni–Ni": 3.24}, "lowest_mixture_of_other_formulas": [{"formula": "C3H6N6", "space_group": "P2_1/c", "share_of_atoms": 0.556, "formation_energy_eV_per_atom": -0.2}, {"formula": "N2", "space_group": "Pa-3", "share_of_atoms": 0.222, "formation_energy_eV_per_atom": -0.016, "structure_is_from": "the Materials Project"}, {"formula": "C", "share_of_atoms": 0.111}, {"formula": "Ni", "share_of_atoms": 0.111}], "energy_above_that_mixture_meV_per_atom": 148}, "measured": ["Measured at an unlisted temperature: a = 6.457 Å, b = 8.768 Å and c = 3.230 Å (Journal of Solid State Chemistry 180, 307, 2007; COD 1528653). The relaxed volume is 0.8% smaller. In the measured cell, the relaxed fractional coordinates put every atom but H within 0.04 Å of its measured place, and every H within 0.22 Å. A measured place of H is often rough, above all where it was found with X-rays, which hardly see H and put it too near the atom that it is bonded to.", "Measured: volume 10.16 Å³/atom (293 K, diffraction)."], "structure": {"cell": {"a": 6.504, "b": 8.609, "c": 3.238}, "sites": [["Ni", "2a", 0, 0, 0], ["C", "4g", 0.174, 0.3418, 0], ["N", "4g", 0.0847, 0.224, 0], ["N", "4g", 0.2844, 0.4675, 0], ["H", "4g", 0.1971, 0.5656, 0]], "relaxed_in": "r²SCAN", "before_relaxation": {"source": "a measured one from the Crystallography Open Database", "space_group": "Pnnm", "cell": {"a": 6.457, "b": 8.768, "c": 3.23}, "sites": [["Ni", "2a", 0, 0, 0], ["C", "4g", 0.17, 0.339, 0], ["N", "4g", 0.083, 0.224, 0], ["N", "4g", 0.288, 0.47, 0], ["H", "4g", 0.223, 0.55, 0]]}}, "notes_on_the_results": {"notes": ["DFT reaches this structure both by itself and after a learned potential has taken the relaxation's first steps. No distortion of lower symmetry was looked for, except any that an order of spins or orbitals brings, so the crystal may be unstable against one.", "Through its 6 N, Ni shares edges with 2 Ni. That count leaves out C.", "The formation energy is relative to ferromagnetic fcc Ni, graphite, N₂ molecules and H₂ molecules.", "The band gap runs from the top of the valence bands at Γ in the majority spin to the bottom of the conduction bands at a point near k = (0.4, 0, 0.23) in the other. The least direct gap within one spin lies at a point near k = (0, 0.22, 0). Here k is in the reciprocal axes of the conventional cell.", "Without a U, the gap in r²SCAN of a compound with moments on an open d shell can be several times too narrow."]}, "run_times": {"relaxation_and_ground_state": ["r²SCAN single point, 10 runs: from 7 s (18 atoms, 60 k-points, light settings) to 13 s (36 atoms, 30 k-points, spin-polarised, light settings) on 4 vCPUs (AMD EPYC), summing to 97 s.", "r²SCAN single point, 9 runs (spin-polarised): from 7 s (36 atoms, 32 k-points, light settings) to 30 s (36 atoms, 128 k-points) on 16 vCPUs (AMD EPYC), summing to 2.1 min.", "r²SCAN relaxation, 2 runs (18 atoms, spin-polarised): 11 s (36 k-points, 7 steps) and 16 s (60 k-points, 9 steps) on 16 vCPUs (AMD EPYC).", "r²SCAN single point with band energies, 3 runs (18 atoms, 256 k-points, spin-polarised): from 10 s (bands at 7 k-points) to 14 s (bands at 52 k-points) on 16 vCPUs (AMD EPYC), summing to 37 s.", "Together these used 58 vCPU-minutes."]}}